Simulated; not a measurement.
{"formula": "MgIrSb", "space_group": "Pnma", "property": "optical response and colour of a metal", "method": {"name": "r²SCAN", "program": "dft", "known_error": "In our tests on 21 metals, its reflectance near 633 nm missed the measured one by 4 percentage points in the median, but by 19 to 28 in copper, TiN and AuAl₂, and in an earlier test by 38 in VN."}, "notes": ["The spectrum is that of independent particles, without local fields or spin–orbit coupling. The free electrons' damping isn't calculated, but taken as 0.1 eV. The transitions between bands are smeared by 0.1 eV, and their lifetimes, which would smooth peaks and dips, are left out.", "A reflectance is a flat surface's at normal incidence, and the colour is that of its mirror reflection in daylight. They and ε are means over polarisations. The film is free-standing and has that mean ε, and the sunlight is AM1.5G. The sphere is far smaller than the wavelength, and a value for a range is a mean over photon energy.", "The lowest plasmon is taken as the first energy at which ε₁ rises through zero with an ε₂ under 2, or under 5 if that zero is sharp. The strongest peak of energy loss can lie far higher. Over 8 eV ε₁ often grazes zero, so the plasmon can be many eV wide, and another zero could have counted. Its energy hasn't been tested against measurement."], "caution": "The crystal's structure or ground state is in some doubt; see the notes after the results.", "structure": {"cell": {"a": 6.778, "b": 4.078, "c": 8.297}, "sites": [["Mg", "4c", 0.0231, 0.25, 0.1691], ["Ir", "4c", 0.2864, 0.25, 0.8665], ["Sb", "4c", 0.1722, 0.25, 0.5656]], "relaxed_in": "r²SCAN", "starting_structure": "a calculated one from the Alexandria database"}, "values": {"unscreened_plasma_energy_of_free_electrons_eV": 4.42, "least_unscreened_plasma_energy_over_polarisations_eV": 4.3, "polarisation_of_plasmon_and_onset": "none, as they are those of the mean ε", "lowest_plasmon_eV": 18.06, "interband_onset_eV": null, "reflectance_percent": {"450 nm": 45, "550 nm": 44, "633 nm": 44, "650 nm": 47}, "permittivity_at_633_nm": {"ε1": -0.38, "ε2": 11}, "interband_ε2": {"0.5 eV": 60, "0.75 eV": 46, "1 eV": 25, "1.25 eV": 18, "1.5 eV": 18, "2 eV": 11, "3 eV": 11, "5 eV": 8.1}, "plasmonic_quality_−ε1/ε2_at_633_nm": 0.03, "colour_CIELAB": {"L*": 72, "a*": -1, "b*": -1, "C*": 1}, "sunlight_absorbed_by_an_opaque_piece_percent": 44, "daylight_through_a_10_nm_film_percent": 34, "width_of_hyperbolic_range_eV": 0.0, "absorption_of_a_small_sphere_in_water_um2_per_um3": {"400 to 700 nm": 19, "700 to 1350 nm": 7.2}, "mean_interband_ε2_from_800_to_2500_nm": 31}, "ground_state": {"method": "r²SCAN", "program": "dft", "energy_above_hull_meV_per_atom": 89, "magnetic_order": "none"}, "notes_on_the_results": {"notes": ["The free electrons' plasma energy is 4.42 eV (4.3 along a, 4.6 along b and 4.3 along c). The mean ε₁ first rises through zero at 1.98 eV, but with an ε₂ of 11 that is too damped to count as a plasmon. The lowest zero that is sharp, or has little loss, is the plasmon at 18.06 eV.", "The mean ε₂ of the transitions between bands is already over 1 at 0.3 eV, the lowest energy that is looked at, so no onset is given. A clear window, in which it stays under 1 just above the plasmon, is looked for only where the plasmon lies under 5 eV.", "At 633 nm, by axis, ε is −3.4 + 15i along a, 2.1 + 9.8i along b and 0.20 + 9.0i along c. Depending on the polarisation, it reflects 54% along a, 38% along b and 40% along c, a contrast of 16 points.", "The absorption of a small sphere of it in water has no strong, clear peak between 0.5 and 5 eV, but rises to 46 μm² per μm³ by 5 eV. The sphere's plasmon needs ε₁ near −3.5 and a small ε₂.", "From 5.29 eV to 6.61 eV, ε₁ is negative for one polarisation and positive for another, and that is the widest of several such stretches. But to count as hyperbolic it has to be larger in size than ε₂ in both, and no such range is 0.05 eV wide. Within that stretch it comes nearest at 6.16 eV, where ε is 0.59 + 8.6i along a, 2.0 + 8.9i along b and −1.1 + 7.9i along c.", "The remaining notes are on the crystal's structure and ground state.", "The crystal lies 89 meV per atom above another structure of this formula, one from our own calculations in space group Fm-3m."]}, "run_times": {"this_property": ["r²SCAN single point with independent-particle optics (12 atoms, 270 k-points, 135-point k-mesh for the optics, 173 bands, k·p interpolation between the k-points): 2.5 min on 4 vCPUs (Intel Xeon)."]}}